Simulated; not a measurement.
{"formula": "Nb2RhPd", "space_group": "P4/mmm", "property": "Bader charges", "method": {"name": "r²SCAN, with Bader's analysis of the density", "program": "our DFT code", "known_error": "In our tests on over 100 crystals, our DFT code's and VASP's mean charges of an element differed by 0.01 e in the median, and by about 0.3 e at most, in perchlorates, where our DFT code's match a calculation with all the electrons."}, "notes": ["A Bader charge is not an oxidation state: in a salt it's usually smaller, and in an alloy it also counts how the atoms share the space.", "Our own script averages the atoms' charges, and gives any maximum of the density on a bond between two like atoms of a non-metal or metalloid to those atoms.", "Electrons between the atoms, as in an electride, count as an atom's unless the density has a maximum there."], "values": {"mean_charges_e": {"Nb": 0.96, "Rh": -1.02, "Pd": -0.91}, "mean_basin_volumes_Å3": {"Nb": 14.0, "Rh": 17.3, "Pd": 18.1}}, "structure": {"cell": {"a": 2.818, "c": 7.995}, "sites": [["Nb", "2g", 0, 0, 0.2415], ["Rh", "1c", 0.5, 0.5, 0], ["Pd", "1d", 0.5, 0.5, 0.5]], "relaxed_in": "r²SCAN", "starting_structure": "a calculated one from the Alexandria database"}, "ground_state": {"method": "r²SCAN", "program": "our DFT code", "energy_above_hull_meV_per_atom": 29, "magnetic_order": "none"}, "run_times": {"this_property": ["Our DFT code, r²SCAN single point with Bader charges (4 atoms, 3,380 k-points): 19 s on 4 vCPUs (AMD EPYC)."]}}